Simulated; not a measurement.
{"formula": "Bi14O20(SO4)", "space_group": "Cm", "property": "relaxed structure and formation energy", "method": {"name": "r²SCAN", "program": "dft", "known_error": "On oxides and halides in our tests, it missed measured formation enthalpies by 0.07 eV per atom and volumes by 1% on average. Its competing phases and elements may have used any of our builds. Put on one zero, their energies agreed within 0.13 meV per atom in nine of ten, but about one magnetic run in fifty ended in another state."}, "notes": ["A learned potential took the relaxation's first steps, and DFT finished it. No distortion of lower symmetry was looked for, except any that an order of spins or orbitals brings, so the crystal may be unstable against one.", "The values with spin–orbit coupling rest on a further run, with no atom moved. All the others leave it out. In our tests on four compounds of Pb, formation energies lay 0.12 eV per atom below measured enthalpies on average without the coupling, and 0.03 below with it.", "The hull is built from a list of measured and predicted phases of these elements, in the same method. Most of those were relaxed by a learned potential and then loosely by DFT, which in a few left the potential's cell as it was.", "Without spin–orbit coupling, which lowers free atoms of Tl, Pb, Bi and Po, the cohesive energy is too high.", "A label such as Bi1 counts that element's sites, in the structure's order.", "The formation energy is relative to rhombohedral Bi, orthorhombic S₈ and O₂ molecules.", "The relaxed crystal is itself among the listed phases, one from the Materials Project.", "With spin–orbit coupling a gap in r²SCAN is usually too narrow, so it needn't be nearer the real one than the gap without."], "caution": "Some of these results are doubtful; see the notes after them.", "structure": {"cell": {"a": 12.327, "b": 17.25, "c": 8.71, "beta": 134.94}, "sites": [["Bi", "2a", 0, 0, 0], ["Bi", "2a", 0.1094, 0, 0.682], ["Bi", "2a", 0.3404, 0, 0.5667], ["Bi", "2a", 0.7677, 0, 0.106], ["Bi", "4b", 0.0534, 0.1566, 0.3427], ["Bi", "4b", 0.1584, 0.3317, 0.7384], ["Bi", "4b", 0.2538, 0.169, 0.14], ["Bi", "4b", 0.3504, 0.3288, 0.5257], ["Bi", "4b", 0.4469, 0.1702, 0.9328], ["S", "2a", 0.5144, 0, 0.3302], ["O", "2a", 0.3479, 0, 0.1238], ["O", "2a", 0.5294, 0, 0.5165], ["O", "4b", 0.0499, 0.3778, 0.8315], ["O", "4b", 0.0508, 0.1225, 0.8353], ["O", "4b", 0.088, 0.4295, 0.3417], ["O", "4b", 0.1309, 0.2449, 0.1596], ["O", "4b", 0.176, 0.0773, 0.2791], ["O", "4b", 0.2311, 0.0787, 0.6422], ["O", "4b", 0.304, 0.2434, 0.6623], ["O", "4b", 0.2991, 0.2556, 0.0043], ["O", "4b", 0.3718, 0.423, 0.0338], ["O", "4b", 0.427, 0.4219, 0.3909], ["O", "4b", 0.4803, 0.256, 0.5119]], "relaxed_in": "r²SCAN", "before_relaxation": {"source": "a calculated one from the Materials Project", "space_group": "Cm", "cell": {"a": 12.254, "b": 17.183, "c": 8.661, "beta": 134.89}, "sites": [["Bi", "2a", 0, 0, 0], ["Bi", "2a", 0.1076, 0, 0.6861], ["Bi", "2a", 0.3426, 0, 0.5732], ["Bi", "2a", 0.7642, 0, 0.1055], ["Bi", "4b", 0.0522, 0.1591, 0.3441], ["Bi", "4b", 0.1606, 0.333, 0.7415], ["Bi", "4b", 0.2552, 0.1681, 0.1485], ["Bi", "4b", 0.347, 0.3298, 0.5224], ["Bi", "4b", 0.4417, 0.1691, 0.934], ["S", "2a", 0.5161, 0, 0.3314], ["O", "2a", 0.3495, 0, 0.1242], ["O", "2a", 0.5307, 0, 0.5176], ["O", "4b", 0.0484, 0.3792, 0.8339], ["O", "4b", 0.05, 0.1212, 0.8379], ["O", "4b", 0.0902, 0.4294, 0.3431], ["O", "4b", 0.1303, 0.2451, 0.1671], ["O", "4b", 0.1774, 0.078, 0.2816], ["O", "4b", 0.2322, 0.0792, 0.648], ["O", "4b", 0.2982, 0.2439, 0.6616], ["O", "4b", 0.302, 0.2558, 0.0104], ["O", "4b", 0.3696, 0.4224, 0.0327], ["O", "4b", 0.4242, 0.4212, 0.3931], ["O", "4b", 0.4783, 0.2553, 0.5092]]}}, "values": {"formation_energy_eV_per_atom": -1.341, "energy_above_hull_meV_per_atom": 0, "cohesive_energy_eV_per_atom": 3.98, "band_gap_eV": 3.26, "gap_is_direct": false, "least_direct_gap_eV": 3.29, "density_g_per_cm3": 8.47, "volume_Å3_per_atom": 16.81, "magnetic_order": "none", "formation_energy_with_spin_orbit_eV_per_atom": -1.18, "band_gap_with_spin_orbit_eV": 2.9, "least_direct_gap_with_spin_orbit_eV": 2.95, "dimensions_of_bonding": 3, "is_polar": true, "nearest_neighbours_Å": {"S–O": 1.48, "Bi–O": 2.09}, "neighbours": {"Bi1 and Bi4": "6 O (4 at 2.22 to 2.24 and 2 at 2.86 to 2.88 Å)", "Bi2 and Bi3": "7 O (4 at 2.22 to 2.31 and 3 at 2.66 to 2.85 Å)", "Bi5": "8 O (4 at 2.31 to 2.38 and 4 at 2.67 to 2.82 Å)", "Bi6, Bi7 and Bi9": "5 O (3 at 2.09 to 2.21 and 2 at 2.54 to 2.79 Å) [1 more O at 3.15 to 3.22 Å]", "Bi8": "6 O (3 at 2.10 to 2.21 and 3 at 2.53 to 2.95 Å)", "S": "4 O (2 at 1.48, 1 at 1.49 and 1 at 1.50 Å)", "O1, O2 and O5": "1 S at 1.48 to 1.50 Å and 1 Bi at 2.66 to 2.95 Å (S–O–Bi 137 to 155°)", "O3 and O4": "4 Bi (2 at 2.14 to 2.16 and 2 at 2.83 to 2.88 Å, the nearest two 135 to 136° apart)", "O6, O9, O10 and O13": "4 Bi (2 at 2.09 to 2.21 and 2 at 2.67 to 2.82 Å, the nearest two 132 to 133° apart)", "O7, O8, O11 and O12": "4 Bi at 2.22 to 2.56 Å"}, "shortest_distances_of_other_pairs_Å": {"Bi–Bi": 3.57}, "lowest_mixture_of_other_formulas": [{"formula": "Bi2O3", "space_group": "P2_1/c", "share_of_atoms": 0.769, "formation_energy_eV_per_atom": -1.284, "structure_is_from": "the Materials Project"}, {"formula": "Bi2O2(SO4)", "space_group": "C2/c", "share_of_atoms": 0.231, "formation_energy_eV_per_atom": -1.479, "structure_is_from": "OQMD"}], "energy_above_that_mixture_meV_per_atom": -12}, "notes_on_the_results": {"notes": ["Through its 5 to 8 O, each Bi shares edges with 4 to 12 Bi, and corners with 0 to 7 Bi and 0 to 1 S. Through its 4 O, S shares corners with 4 Bi.", "Learned potentials relaxed some other structures of this formula and put them higher, and DFT didn't calculate them. The nearest is in space group P-1, and is estimated to lie about 130 meV per atom higher.", "No moments survive from a start with parallel spins.", "The band gap is indirect, from the zone-boundary point k = (0, 1, 0) to the zone-boundary point k = (0, 0, 0.5). The least direct gap lies at the zone-boundary point k = (0, 0, 0.5). Here k is in the reciprocal axes of the conventional cell.", "Its band edges weren't searched for again with spin–orbit coupling, so its gap with that may be too wide.", "Without spin–orbit coupling, a wide gap in r²SCAN of an oxide of Bi is typically within about 10% of the measured edge of absorption."]}, "run_times": {"relaxation_and_ground_state": ["The learned potential PET-MAD, first guess at the structure, which DFT may not use (39 atoms): 18 s on 4 vCPUs (Intel Xeon).", "r²SCAN single point, 2 runs (39 atoms): 28 s (12 k-points) and 55 s (16 k-points, spin-polarised) on 4 vCPUs.", "r²SCAN relaxation (39 atoms, 16 k-points, 8 steps): 32 s on 16 vCPUs (AMD EPYC).", "r²SCAN relaxation (39 atoms, 72 k-points, 2 steps): 4 s on one H100 GPU.", "r²SCAN single point with band energies (39 atoms, 16 k-points, bands at 60 k-points): 1.7 min on 16 vCPUs (Intel Xeon).", "r²SCAN single point with band energies (39 atoms, 16 k-points, bands at 46 k-points): 4 s on one H100 GPU.", "r²SCAN+SOC single point with band energies (39 atoms, 12 k-points, bands at 10 k-points): 49 s on 16 vCPUs (AMD EPYC).", "Together these used 55 vCPU-minutes and 9 s of an H100."]}}